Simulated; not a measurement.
{"property": "core-level binding energies and their shifts (XPS)", "surface": "bare Cu(111)", "species": "SiH2(NHtBu)2 (bis(tert-butylamino)silane), adsorbed whole. Its Si is bonded to 2 Cu of the surface; 2 of its H are each bonded to 1 Cu of the surface; 1 of its N is bonded to 1 Cu of the surface.", "structure_from": "r²SCAN+rVV10 in our DFT code relaxed it, after a search with a learned potential. It's the lowest structure found in which the adsorbate stays whole, and its reactions, which may lead lower, weren't searched for. In that functional it lies at -1.71 eV from the clean slab and the free adsorbate.", "series": ["Core levels after adsorption of the disubstituted silanes, SiH2X2, on bare Cu(111), changing the group X", "Core levels after adsorption of SiH2(NHtBu)2 on the close-packed faces of bare metals, changing the metal", "Core levels after adsorption of SiH2(NHtBu)2 on the metals, nitrides and oxides that meet in selective deposition, changing the surface"], "slab": "The slab was cut from the bulk crystal, with 4 atomic layers. The lowest 2 are held at the bulk's places. Its pattern was then repeated in a wider cell. Here its cell has 108 Cu, Si, 22 H, 8 C and 2 N in all, on 1.48 nm², which makes 0.67 of the added species per nm².", "definition": "A binding energy is the energy that takes one electron out of that atom's core shell, with the other electrons relaxed and the nuclei held, as in the main line of an X-ray photoelectron spectrum (XPS). It counts from the Fermi level. For a shift from a gas, the clean face's work function is added. A shift is this line less the other, so that a positive one is a higher binding energy. Its initial-state part is the change in the depth of the shell's Kohn–Sham level without a hole, and its final-state part is the rest, which is negative where the hole is better screened. Satellites, multiplets and vibrations are left out.", "method": "Plane-wave PAW DFT in VASP 6.6.1, in r²SCAN, RPBE and PBEsol, all on that one structure, with a cutoff of 450 eV, real-space projectors, Gaussian smearing of 0.15 eV, a shifted 3×3 mesh, and the Coulomb kernel cut off across the vacuum. The PAW files are Cu, Si_GW, H, C and N_GW. Each energy is the difference of two self-consistent total energies, with and without the hole (ΔSCF). The hole is spherical and has no spin, and the rest of the core is frozen. The runs have no spin. The electron goes to the Fermi level. Our own classical correction, for a charge and its mirror image with the calculated dipole, takes out the repulsion of the hole's periodic images. Charges are Bader's, from critic2, and count the hole's own. They're only a rough guide to a shift, since a hole makes its atom's basin swell, and the border between two atoms of one element moves easily. So a species' gain of Bader electrons overstates what the hole draws from the slab, most of all where its atom is bonded to the surface. A bond here is a distance within about 0.4 Å of the sum of two covalent radii.", "scale": "The calculation gives only differences, so each functional is made to match one measured line of each element, which no shift depends on: Si 2p3/2 at 107.1 eV in SiH4 gas (our estimate from the 107.3 eV that Ozaki et al., 2016 give for Si 2p, which we take for the doublet's centre); N 1s at 405.52 eV in NH3 gas (as given by Jana and Herbert, 2023); C 1s at 290.84 eV in CH4 gas (as given by Wang and Chong, 2025); Cu 2p3/2 at 932.7 eV from the Fermi level in copper (as given by the X-Ray Data Booklet).", "known_errors": "Our lab check was on faces of metals, clean and with atoms or small molecules. r²SCAN missed 19 measured shifts of the substrate's own top atoms by 0.07 eV on average, or 20% of their mean size (RPBE by 0.06 eV and PBEsol by 0.06 eV), and by 0.1 at most, and had the right sign in 15 of the 15 of 0.2 eV or more. It missed 34 binding energies by 0.20 eV on average, or 0.05% (RPBE by 0.26 eV and PBEsol by 0.27 eV), and by 0.7 at most. In a change of those from one species or surface to another it missed by 0.29 eV, or 23% of the changes' mean size. That met our own marks. It had no case like this one, with such a species on this sort of substrate, so these values' errors may be larger. On the molecules by which we chose the PAW files, r²SCAN's shifts differed on average from those of all-electron PySCF, whose whole core relaxes, by 0.18 eV for Si (7%; 6 molecules; 0.11 eV in the final-state part alone), 0.04 eV for N (1%; 8 molecules; 0.02 eV in the final-state part alone), 0.05 eV for C (1%; 10 molecules; 0.03 eV in the final-state part alone) and 0.09 eV for Cu (16%; 3 molecules; 0.10 eV in the final-state part alone). In tests on Al, Cu or Ru, a line moved by 0.02 eV on average and 0.07 at most with the holes twice as far apart, at the same coverage (6 holes, in PBEsol); by 0.01 eV on average and 0.02 at most with a finer k-mesh (6 holes, in PBEsol); by 0.04 eV on average and 0.14 at most with a cutoff of 600 eV and exact projectors (6 holes, in r²SCAN). At the top of a tall species the holes' distance moved one by 0.11 eV. No thicker slab of a metal was tested. No shift of a surface species from a free molecule was checked against measurements, and such a one also has the error of the face's vacuum level. The lines are for this coverage, and include the field of the species in the other cells. In three PBEsol tests outside metals, a quarter of the coverage moved a line by 0.14 to 0.37 eV, or 14 to 27% of the species' change to the vacuum level. A line also depends on its structure: bonds 0.02 Å shorter moved one molecule's Hf 4f by 0.22 eV.", "substrate": {"about": "Its own lines are of a hole in a supercell of 64 atoms of the bulk crystal, at the slab's calculated lattice. The scales' crystals have lattices of their own, so even a pure metal's line can differ a little from the one that sets its scale.", "binding_energy_eV": {"Cu 2p3/2": {"r²SCAN": 932.8, "RPBE": 932.81, "PBEsol": 932.81}}, "clean_face's_work_function_eV": {"r²SCAN": 4.85, "RPBE": 4.61, "PBEsol": 4.92}, "work_function_with_the_species_in_r²SCAN_eV": 3.75}, "lines": [{"line": "Si 2p3/2", "atom": "Si1", "which_is": "Si in SiH2(NHtBu)2, bonded to 2 H and 2 N, and to 2 Cu of the surface", "atoms_like_it_with_itself": 1, "bond_lengths_ang": {"H": [1.63, 1.64], "N": [1.71, 1.78], "surface Cu": [2.35, 2.35]}, "height_over_the_clean_face's_outermost_heavy_atom_ang": 2.0, "binding_energy_eV": {"r²SCAN": 100.88, "RPBE": 100.86, "PBEsol": 100.83}, "shifts": [{"from": "free SiH2(NHtBu)2's Si bonded to 2 H and 2 N", "eV": {"r²SCAN": -0.54, "RPBE": -0.69, "PBEsol": -0.46}, "initial-state_part_in_r²SCAN_eV": 2.33, "final-state_part_in_r²SCAN_eV": -2.87}], "in_r²SCAN": {"bader_charge_without_and_with_the_hole_e": [2.52, 1.68], "species'_gain_of_bader_electrons_with_the_hole": 0.94, "correction_for_the_hole's_images_already_included_eV": -0.01}}, {"line": "N 1s", "atom": "N2", "which_is": "N in SiH2(NHtBu)2, bonded to H, C and Si, and to Cu of the surface", "atoms_like_it_with_itself": 1, "bond_lengths_ang": {"H": [1.02], "C": [1.5], "Si": [1.78], "surface Cu": [2.22]}, "height_over_the_clean_face's_outermost_heavy_atom_ang": 2.4, "binding_energy_eV": {"r²SCAN": 398.53, "RPBE": 398.56, "PBEsol": 398.61}, "shifts": [{"from": "free SiH2(NHtBu)2's N bonded to H, C and Si", "eV": {"r²SCAN": -0.16, "RPBE": -0.3, "PBEsol": -0.12}, "initial-state_part_in_r²SCAN_eV": 2.39, "final-state_part_in_r²SCAN_eV": -2.55}], "in_r²SCAN": {"bader_charge_without_and_with_the_hole_e": [-1.5, -1.38], "species'_gain_of_bader_electrons_with_the_hole": 0.59, "correction_for_the_hole's_images_already_included_eV": -0.02}}, {"line": "C 1s", "atom": "C3", "which_is": "C in SiH2(NHtBu)2, bonded to N and 3 C", "atoms_like_it_with_itself": 2, "bond_lengths_ang": {"N": [1.48], "C": [1.53, 1.53, 1.53]}, "height_over_the_clean_face's_outermost_heavy_atom_ang": 4.1, "doubt": "The hole draws much of an electron from the slab, although it lies over 4 Å above the surface. That state may be weak in a spectrum, whose main line would then lie higher.", "binding_energy_eV": {"r²SCAN": 286.35, "RPBE": 286.37, "PBEsol": 286.37}, "shifts": [{"from": "free SiH2(NHtBu)2's C bonded to N and 3 C", "eV": {"r²SCAN": -0.21, "RPBE": -0.35, "PBEsol": -0.22}, "initial-state_part_in_r²SCAN_eV": 1.3, "final-state_part_in_r²SCAN_eV": -1.51}], "in_r²SCAN": {"bader_charge_without_and_with_the_hole_e": [0.41, -0.68], "species'_gain_of_bader_electrons_with_the_hole": 0.45, "range_of_the_like_atoms'_initial-state_shifts_from_this_one_eV": [0.0, 0.19], "correction_for_the_hole's_images_already_included_eV": -0.14}}, {"line": "N 1s", "atom": "N4", "which_is": "N in SiH2(NHtBu)2, bonded to H, C and Si", "atoms_like_it_with_itself": 1, "bond_lengths_ang": {"H": [1.01], "C": [1.48], "Si": [1.71]}, "height_over_the_clean_face's_outermost_heavy_atom_ang": 3.2, "binding_energy_eV": {"r²SCAN": 398.29, "RPBE": 398.3, "PBEsol": 398.34}, "shifts": [{"from": "free SiH2(NHtBu)2's N bonded to H, C and Si", "eV": {"r²SCAN": -0.43, "RPBE": -0.59, "PBEsol": -0.42}, "initial-state_part_in_r²SCAN_eV": 1.65, "final-state_part_in_r²SCAN_eV": -2.08}], "in_r²SCAN": {"bader_charge_without_and_with_the_hole_e": [-1.58, -1.39], "species'_gain_of_bader_electrons_with_the_hole": 0.56, "correction_for_the_hole's_images_already_included_eV": -0.06}}, {"line": "C 1s", "atom": "C5", "which_is": "C in SiH2(NHtBu)2, bonded to 3 H and C", "atoms_like_it_with_itself": 6, "bond_lengths_ang": {"H": [1.09, 1.09, 1.09], "C": [1.53]}, "height_over_the_clean_face's_outermost_heavy_atom_ang": 5.5, "doubt": "With a hole in every cell the work function is under 2 eV, so the species probably draws too many electrons. In one such test, putting the holes twice as far apart cut those by 30%, and the line by 0.11 eV. The hole draws much of an electron from the slab, although it lies over 4 Å above the surface. That state may be weak in a spectrum, whose main line would then lie higher.", "binding_energy_eV": {"r²SCAN": 285.42, "RPBE": 285.48, "PBEsol": 285.38}, "shifts": [{"from": "free SiH2(NHtBu)2's C bonded to 3 H and C", "eV": {"r²SCAN": 0.11, "RPBE": -0.02, "PBEsol": 0.13}, "initial-state_part_in_r²SCAN_eV": 1.24, "final-state_part_in_r²SCAN_eV": -1.13}], "in_r²SCAN": {"bader_charge_without_and_with_the_hole_e": [0.04, -1.1], "species'_gain_of_bader_electrons_with_the_hole": 0.49, "range_of_the_like_atoms'_initial-state_shifts_from_this_one_eV": [-0.24, 0.14], "correction_for_the_hole's_images_already_included_eV": -0.23}}, {"line": "Cu 2p3/2", "atom": "Cu6", "which_is": "surface Cu bonded to H and 9 Cu, and to Si of the species", "atoms_like_it_with_itself": 2, "bond_lengths_ang": {"H": [1.63], "Cu": "2.51 to 2.62", "species Si": [2.35]}, "height_over_the_clean_face's_outermost_heavy_atom_ang": 0.1, "binding_energy_eV": {"r²SCAN": 933.28, "RPBE": 933.28, "PBEsol": 933.29}, "shifts": [{"from": "the substrate's own line", "eV": {"r²SCAN": 0.48, "RPBE": 0.47, "PBEsol": 0.48}, "initial-state_part_in_r²SCAN_eV": 0.64, "final-state_part_in_r²SCAN_eV": -0.16}], "in_r²SCAN": {"bader_charge_without_and_with_the_hole_e": [-0.01, 0.5], "range_of_the_like_atoms'_initial-state_shifts_from_this_one_eV": [0.0, 0.05], "correction_for_the_hole's_images_already_included_eV": 0.0}}, {"line": "Cu 2p3/2", "atom": "Cu7", "which_is": "surface Cu bonded to 9 Cu, and to N of the species", "atoms_like_it_with_itself": 1, "bond_lengths_ang": {"Cu": "2.50 to 2.63", "species N": [2.22]}, "height_over_the_clean_face's_outermost_heavy_atom_ang": 0.2, "binding_energy_eV": {"r²SCAN": 932.58, "RPBE": 932.59, "PBEsol": 932.59}, "shifts": [{"from": "the substrate's own line", "eV": {"r²SCAN": -0.22, "RPBE": -0.23, "PBEsol": -0.22}, "initial-state_part_in_r²SCAN_eV": -0.27, "final-state_part_in_r²SCAN_eV": 0.05}], "in_r²SCAN": {"bader_charge_without_and_with_the_hole_e": [0.15, 0.64], "correction_for_the_hole's_images_already_included_eV": 0.0}}], "agreement_of_the_functionals": {"shifts_whose_sign_they_agree_on": 6, "shifts_whose_sign_they_disagree_on": 0, "other_shifts_within_0.1_eV_of_zero_in_one_or_more": 1, "their_mean_span": "0.13 eV, or 42% of the shifts' mean size"}, "clean_face's_top_atoms'_binding_energies_in_r²SCAN_eV": ["Cu bonded to 9 Cu, 0.0 Å deep: 932.48", "Cu bonded to 12 Cu, 2.0 Å deep: 932.77"], "structure": {"about": "In Å, with z along the outward normal. The atoms with lines are numbered, and the rest of the species and the slab's nearest atoms follow.", "cell_ang": [[13.081, 0.0, 0.0], [-6.541, 11.329, 0.0], [0.0, 0.0, 23.0]], "atoms": ["Si1 0.00 0.00 0.00", "N2 1.74 -0.13 0.36", "C3 -1.91 -0.82 2.08", "N4 -1.20 0.14 1.21", "C5 -1.99 -0.22 3.48", "Cu6 -0.18 1.32 -1.94", "Cu7 2.10 0.03 -1.83", "H -0.03 1.60 -0.34", "H -0.09 -1.60 -0.37", "C 3.97 0.44 1.21", "C 2.48 0.62 1.43", "C 2.12 2.10 1.39", "C 2.09 0.03 2.79", "H 4.54 0.87 2.04", "H 4.24 -0.62 1.13", "H 4.30 0.93 0.29", "H 1.07 2.28 1.62", "H 2.72 2.64 2.13", "H 2.34 2.53 0.41", "H 2.62 0.54 3.59", "H 2.35 -1.03 2.84", "H 1.02 0.14 2.96", "H 2.00 -1.11 0.44", "C -3.33 -1.04 1.54", "C -1.18 -2.16 2.12", "H -3.87 -0.09 1.46", "H -3.29 -1.48 0.53", "H -3.90 -1.71 2.18", "H -1.21 -2.67 1.16", "H -0.13 -2.02 2.42", "H -1.65 -2.81 2.85", "H -2.48 0.75 3.46", "H -0.99 -0.09 3.90", "H -2.56 -0.87 4.14", "H -1.65 1.05 1.23", "Cu -0.18 -1.28 -1.96", "Cu 4.24 1.30 -2.01", "Cu 2.06 2.59 -2.01", "Cu -0.87 2.54 -4.02", "Cu 4.24 -1.26 -2.01", "Cu -0.15 3.83 -2.00", "Cu -0.86 0.03 -3.99", "Cu 1.31 1.27 -3.97", "Cu -2.37 2.57 -2.01", "Cu -2.38 0.03 -2.00", "Cu 3.47 0.03 -3.99", "Cu 2.07 -2.54 -2.02", "Cu 1.31 -1.22 -3.98", "Cu -0.15 -3.78 -2.00", "Cu -4.52 -1.24 -1.99", "Cu -2.37 -2.52 -2.02", "Cu -6.68 0.02 -2.00", "Cu 4.22 3.81 -1.99", "Cu 6.40 2.55 -1.99", "Cu 2.03 5.08 -1.99", "Cu -3.05 1.29 -4.03", "Cu 1.30 3.80 -4.03"]}, "run_times": ["the ground state of a slab in VASP, in PBEsol and then RPBE and then r²SCAN (141 atoms): 6,491 s on 16 vCPUs (Intel Xeon).", "a core hole of a slab in VASP, in PBEsol and then RPBE and then r²SCAN, 7 runs (141 atoms): 3,794 to 7,815 s each on 16 vCPUs (AMD EPYC, Intel Xeon)."]}